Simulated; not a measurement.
{"formula": "RbTaOBr4", "space_group": "C2", "property": "band gap", "method": {"name": "HSE06, without phonons or spin–orbit coupling, but for the values that name the coupling", "program": "dft", "known_error": "In our tests on 25 oxides of early transition metals to which it gave 2 to 4 eV, HSE06 missed the measured gap, mostly an edge of absorption, by 0.4 eV on average, and was usually too wide."}, "notes": ["The change that spin–orbit coupling makes to the gap is from HSE06 made self-consistent with it.", "Coordinates of k are in the reciprocal axes of the conventional cell."], "structure": {"cell": {"a": 13.217, "b": 3.92, "c": 7.886, "beta": 108.11}, "sites": [["Rb", "2a", 0, 0, 0], ["Ta", "2b", 0, 0.4602, 0.5], ["O", "2b", 0, 0.9946, 0.5], ["Br", "4c", 0.1409, 0.5031, 0.3439], ["Br", "4c", 0.147, 0.5018, 0.8002]], "relaxed_in": "r²SCAN+rVV10", "starting_structure": "a calculated one from the Alexandria database"}, "values": {"band_gap_eV": 3.28, "gap_type": "indirect", "valence_top_at": "zone-boundary point k = (1, 0, −0.5)", "conduction_bottom_at": "zone-boundary point k = (1, 0, 0)", "least_direct_gap_eV": 3.34, "least_direct_gap_at": "zone-boundary point k = (1, 0, 0)", "band_gap_with_spin_orbit_eV": 3.09, "least_direct_gap_with_spin_orbit_eV": 3.13}, "ground_state": {"method": "r²SCAN+rVV10", "program": "dft", "energy_above_hull_meV_per_atom": 2, "band_gap_eV": 2.54, "band_gap_with_spin_orbit_eV": 2.38, "magnetic_order": "none"}, "run_times": {"this_property": ["HSE06 single point with band energies, 2 runs (7 atoms): 10 s (30 k-points, bands at 4 k-points) and 19 s (60 k-points, bands at 5 k-points) on 16 vCPUs (Intel Xeon).", "HSE06+SOC single point with band energies (7 atoms, 30 k-points, bands at 4 k-points): 67 s on 16 vCPUs (Intel Xeon).", "Together these used 26 vCPU-minutes."]}}